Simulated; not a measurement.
{"conductor": "WC (WC type)", "boundary": "(22-43) twin boundary", "disorientation_deg": 93, "series": ["The resistance of grain boundaries in WC (WC type): twins by 180° on planes through [1-100]", "The resistance of grain boundaries in WC (WC type): twins by 180° about the boundary's normal", "The resistance of the (22-43) twin boundary in WC type conductors"], "method": "Landauer transmission at zero bias between two semi-infinite perfect crystals, from plane-wave PAW DFT in our DFT code, in r²SCAN, PBEsol, LAK (the meta-GGA of Lebeda, Aschebrock and Kümmel) and PBEsol+SOC (with spin–orbit coupling), all on one structure. The junction's potential comes from a slab of 236 atoms, with about 25 Å or more of each crystal, k-points that span 57 Å or more, Fermi–Dirac occupations at 300 K and no search for lower electronic states. Each crystal's potential comes from a bulk run of its own. The plane waves fade out smoothly around 390 eV in r²SCAN, 390 eV in PBEsol, 570 eV in LAK and 390 eV in PBEsol+SOC. The conductance per area, G, is averaged over the electrons' energies at 300 K, with the atoms at rest, and is summed over 1,050 inequivalent k-points in r²SCAN, which the program refined. With G₁ and G₂ the perfect crystals' ballistic conductances, the specific resistance is 1/G − (1/G₁ + 1/G₂)/2, a formula that takes the arriving electrons' directions to be randomised. 1 fΩ m² is 10⁻¹⁵ Ω m². In r²SCAN, PBEsol, LAK and PBEsol+SOC we left out the program's second self-consistent run, at 300 K and on refined k-points.", "structure_found_by": "The clean boundary is flat, ordered and at 0 K. 1,491 trials on interatomic potentials, ranked by the learned potential PET-MAD, proposed its forms, at the crystal's own composition. r²SCAN relaxed the best in a periodic bicrystal, whose boundaries are about 12 Å apart, and this is the lowest that ended soundly, or the simplest that ties with it. It was then set between two perfect crystals at r²SCAN's lattice, which were held at the offset of that bicrystal's grains, and r²SCAN relaxed the 18 Å between them again, in a slab with about 7 Å or more of each.", "tests": "On 15 ordered grain boundaries in 11 conductors, 25 Å of each crystal in the slab changed the resistance by at most 0.5%. Relaxing a region about 10 Å thicker around each of those boundaries changed its resistance by at most 2%. As a second code, SIESTA with TBtrans repeated 200 of our smaller ordered boundaries in PBEsol, on the same structures and by the same formula. Of those, 95 had a guest, and 183 were drawn at random. It gave no result on 2 more. Our DFT code's whole resistance differed from SIESTA's by a median 1.3%, and by at most 20%.", "lab_check": "We found no usable measurement of the resistance of a boundary or fault in such a compound. On elemental metals' clean boundaries this method missed its lab check, as in earlier studies, since real polycrystals resisted up to several times as much.", "results": {"r²SCAN": {"specific_resistance_fOhm_m2": 8.94, "conductance_per_fOhm_m2": 0.07941, "perfect_crystal's_ballistic_conductance_per_fOhm_m2": 0.274, "percent_of_channels_reflected": 71.0, "program's_estimate_of_the_k_sum's_error_in_the_conductance_percent": 0.7}, "PBEsol": {"specific_resistance_fOhm_m2": 7.49, "conductance_per_fOhm_m2": 0.09296, "perfect_crystal's_ballistic_conductance_per_fOhm_m2": 0.306, "percent_of_channels_reflected": 69.6, "program's_estimate_of_the_k_sum's_error_in_the_conductance_percent": 0.7}, "LAK": {"specific_resistance_fOhm_m2": 10.2, "conductance_per_fOhm_m2": 0.06689, "perfect_crystal's_ballistic_conductance_per_fOhm_m2": 0.21, "percent_of_channels_reflected": 68.2, "program's_estimate_of_the_k_sum's_error_in_the_conductance_percent": 0.7}, "PBEsol+SOC": {"specific_resistance_fOhm_m2": 7.82, "conductance_per_fOhm_m2": 0.08752, "perfect_crystal's_ballistic_conductance_per_fOhm_m2": 0.278, "percent_of_channels_reflected": 68.5, "program's_estimate_of_the_k_sum's_error_in_the_conductance_percent": 0.8}}, "range_across_methods_as_percent_of_their_mean": 31.4, "resistivity_that_one_such_boundary_across_a_line_every_10_nm_would_add_uOhm_cm": {"r²SCAN": 89.4, "PBEsol": 74.9, "LAK": 102, "PBEsol+SOC": 78.2}, "copper_calculated_likewise": {"boundary": "Σ5 (210)[001] symmetric tilt boundary", "specific_resistance_fOhm_m2": {"r²SCAN": 0.142, "PBEsol": 0.14, "LAK": 0.146}, "this_boundary's_over_that": {"r²SCAN": 63, "PBEsol": 53, "LAK": 70}}, "the_boundary": {"about": "In r²SCAN, for the clean boundary in the periodic bicrystal. A bond joins unlike atoms within 2.75 Å. An atom is disturbed if its neighbours lie, as a root mean square, over a tenth of the shortest bond from their places in either grain.", "lattice_constants_A": [2.913, 2.913, 2.836], "energy_J_m2": 4.278, "excess_volume_A3_per_A2": 0.37, "repeat's_area_A2": 36.1, "the_boundary's_plane_is": "no mirror or glide plane", "disturbed_atoms_per_nm2": 44.3, "net_bonds_missing_per_nm2": 13.8, "shortest_distances_A": {"bicrystal": {"C–C": 1.42, "C–W": 2.07, "W–W": 2.53}, "bulk": {"C–C": 2.84, "C–W": 2.2, "W–W": 2.84}}}, "its_electrons": {"method": "r²SCAN", "percent_reflected_at_0.15_eV_below_the_Fermi_level_at_it_and_0.15_eV_above": [73, 71, 61], "least_and_most_Bader_charge_e": {"between_the_crystals": {"W": [1.08, 1.52], "C": [-1.5, -0.94]}, "in_the_lower_crystal": {"C": -1.49, "W": 1.49}}}, "structure": {"repeat_in_the_plane_A": [[5.0449, 0.0, 0.0], [-2.5224, 7.1591, 0.0]], "lower_crystal": {"fills_the_heights_below_A": 3.44, "vectors_A": [[5.0449, 0.0, 0.0], [2.5224, 7.1591, 0.0], [-2.5224, -3.1352, 0.5768]], "atoms_A": [["W", 2.21, 4.396, 4.161], ["C", 1.369, 4.162, 6.18]]}, "atoms_between_A": [["W", 2.209, 0.372, 3.582], ["C", 1.369, 2.382, 3.872], ["W", 2.21, 4.395, 4.159], ["C", 1.368, 6.407, 4.45], ["W", -0.313, 1.261, 4.738], ["C", -1.154, 3.27, 5.028], ["W", -0.313, 5.285, 5.315], ["C", 1.369, 0.135, 5.604], ["W", 2.211, 2.148, 5.89], ["C", 1.366, 4.154, 6.177], ["W", 2.209, 6.173, 6.465], ["C", 3.89, 1.023, 6.763], ["W", -0.315, 3.039, 7.05], ["C", -1.151, 5.045, 7.338], ["W", -0.318, 7.062, 7.616], ["C", 1.375, 1.91, 7.921], ["W", 2.201, 3.914, 8.186], ["C", 1.367, 5.934, 8.462], ["W", 4.725, 0.804, 8.788], ["C", 3.88, 2.781, 9.093], ["W", -0.323, 4.812, 9.359], ["C", -1.132, 6.811, 9.659], ["W", 2.214, 1.642, 9.929], ["C", 1.322, 3.674, 10.188], ["W", 2.218, 5.715, 10.413], ["C", 3.9, 0.599, 10.763], ["W", -0.408, 2.602, 11.16], ["C", -1.288, 4.65, 11.303], ["W", -0.13, 6.525, 11.672], ["C", 1.352, 1.396, 12.015], ["W", 2.07, 3.39, 12.118], ["C", 1.053, 0.382, 12.964], ["W", 2.824, 5.516, 13.26], ["C", 3.696, 3.383, 13.486], ["W", 2.82, 1.38, 13.802], ["C", 1.122, 6.544, 14.033], ["W", 0.31, 4.503, 14.28], ["C", 1.209, 2.541, 14.673], ["W", 0.282, 0.539, 14.941], ["C", -1.361, 5.664, 15.212], ["W", 2.845, 3.651, 15.499], ["C", 3.675, 1.626, 15.789], ["W", 0.309, 6.776, 16.065], ["C", 1.14, 4.765, 16.328], ["W", 0.324, 2.767, 16.642], ["C", 1.159, 0.753, 16.944], ["W", 2.834, 5.897, 17.222], ["C", -1.375, 3.889, 17.509], ["W", 2.834, 1.867, 17.807], ["C", 1.152, 7.016, 18.089], ["W", 0.309, 5.008, 18.374], ["C", 1.153, 2.996, 18.663], ["W", 0.312, 0.985, 18.955], ["C", -1.372, 6.13, 19.24], ["W", 2.833, 4.12, 19.528], ["C", 3.675, 2.107, 19.82], ["W", 2.834, 0.096, 20.108], ["C", 1.151, 5.243, 20.394], ["W", 0.311, 3.233, 20.682], ["C", 1.153, 1.219, 20.972], ["W", -2.211, 6.366, 21.261], ["C", -1.371, 4.355, 21.549]], "upper_crystal": {"fills_the_heights_above_A": 21.693, "vectors_A": [[-5.0449, 0.0, 0.0], [-2.5224, -7.1591, 0.0], [2.5224, 3.1352, 0.5768]], "atoms_A": [["W", 0.313, 2.763, 16.646], ["C", 1.154, 2.998, 18.665]]}}, "run_times": ["r²SCAN relaxation between two leads, in our DFT code (110 atoms): 97 s on 32 vCPUs (AMD EPYC).", "r²SCAN transmission in our DFT code (236 atoms): 291 s on one H100.", "PBEsol transmission in our DFT code (236 atoms): 371 s on one H100.", "LAK transmission in our DFT code (236 atoms): 400 s on one H100.", "PBEsol+SOC transmission in our DFT code (236 atoms): 4,343 s on one H100."]}